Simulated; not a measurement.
{"formula": "CsPdPS4", "space_group": "I4/mcm", "property": "Bader charges", "method": {"name": "r²SCAN+rVV10, with Bader's analysis of the density", "program": "our DFT code", "known_error": "In our tests on over 100 crystals, our DFT code's and VASP's mean charges of an element differed by 0.01 e in the median, and by about 0.3 e at most, in perchlorates, where our DFT code's match a calculation with all the electrons."}, "notes": ["A Bader charge is not an oxidation state: in a salt it's usually smaller, and in an alloy it also counts how the atoms share the space.", "Our own script averages the atoms' charges, and gives any maximum of the density on a bond between two like atoms of a non-metal or metalloid to those atoms.", "The remaining notes are on the crystal's structure and ground state.", "The gap in r²SCAN+rVV10 is typically 20 to 30% too narrow, by our tests."], "values": {"mean_charges_e": {"Cs": 0.84, "Pd": 0.38, "P": 1.54, "S": -0.69}, "mean_basin_volumes_Å3": {"Cs": 37.6, "Pd": 23.9, "P": 10.7, "S": 31.9}}, "structure": {"cell": {"a": 8.481, "c": 12.308}, "sites": [["Cs", "4a", 0, 0, 0.25], ["Pd", "4d", 0, 0.5, 0], ["P", "4b", 0, 0.5, 0.25], ["S", "16l", 0.1297, 0.6297, 0.1415]], "relaxed_in": "r²SCAN+rVV10", "starting_structure": "a calculated one, made by putting other elements into a structure from the Materials Project or the Crystallography Open Database and relaxing it with the learned potential PET-OMat"}, "ground_state": {"method": "r²SCAN+rVV10", "program": "our DFT code", "energy_above_hull_meV_per_atom": 5, "magnetic_order": "none"}, "notes_on_the_results": {"notes": ["The basins leave out 10% of the cell, where the density is under 0.001 electrons per bohr³."]}, "run_times": {"this_property": ["Our DFT code, r²SCAN+rVV10 single point with Bader charges (14 atoms, 5×5×5 k-mesh): 31 s on 4 vCPUs (Intel Xeon)."]}}